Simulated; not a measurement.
{"material": "amorphous SiO₂/largely crystalline HfO₂ with an oxide layer of 50% Gd and 50% Tm", "family": "dipole layers between amorphous silica and largely crystalline hafnia", "design": {"dopant": "Tm", "codopant": "Gd", "share": 50}, "added_cations_1e14_per_cm2": {"Gd": 3.63, "Tm": 3.63}, "method": "Learned potentials made this structure. NEP89 quenched the two films, and PET-MAD relaxed them, and then, with every mass set to 25 u, melted the middle of the stack at 5000 K, held it at 3200 K for 4.5 ps, cooled it to 1400 K in 9 ps and then to 100 K, and relaxed it. r²SCAN in VASP at 420 eV (PAW, Γ point, dipole correction) then relaxed it for up to 12 steps, towards 0.12 eV/Å. Atoms tagged 0 stayed where the potentials put them, and those tagged 2 moved as one body. A threshold shift is the vacuum step of a blank, which is the same stack with a layer of HfO₂, less this stack's. The learned potential is poor for open 4f shells, so it melted Y in place of Gd, and only the DFT relaxation tells the two apart. There Gd is trivalent, with its 4f electrons held in the core, so their levels are left out of the gap. The learned potential is poor for open 4f shells, so it melted Lu in place of Tm, and only the DFT relaxation tells the two apart. There Tm is trivalent, with its 4f electrons held in the core, so their levels are left out of the gap. Our DFT code has no PAW file of Eu, Gd or Yb with 4f in the core, so VASP calculated these cells. The undoped ones are our DFT code's.", "check_against_measurements": "This method missed its check: for six elements, differences between mean shifts were 0.32 V off, where 0.25 was allowed and predicting no change gives 0.44. That supports a large change's direction, and not its size. The other quantities are unchecked. Measured with Gd alone, in other stacks: about −0.35 V from a cap of unknown dose, though +0.11 V without the gate's silicon overlayer (Caraveo-Frescas et al., Applied Physics Letters, 2012). No measured shift was compared for Tm.", "limits": "There is no silicon channel, gate metal or fixed charge, and the layer was put at the interface by hand. The potentials have no explicit long-range electrostatics. PET-MAD's energies favour large dipoles more than r²SCAN's do, so it probably exaggerates differences between layers. The slab's free faces can set its gap. The melt's height is fixed by an assumed volume for each oxide, which the added thickness mostly repeats.", "note": "This is one small glass. Its step scatters from glass to glass by 0.6 to 1.2 V, depending on the layer, so only the mean of many is a prediction. A state's shares are of its weight inside VASP's PAW spheres, and another division would give other shares.", "caution": "Some of these results are doubtful; see the notes after them.", "zero_of_the_shifts": "The blank only adds HfO₂ to HfO₂, which should shift nothing, yet its vacuum step lies 0.26 ± 0.05 V from that of the stack with no layer, for an unknown cause. So the zero of these shifts is unsure by about that much, and those from the blank were mostly more negative than the measured ones.", "threshold_shift_of_all_cells_V": {"mean": -0.281, "standard_error": 0.082, "cells": 128, "mean_from_the_stack_with_no_layer": -0.016}, "r2SCAN": {"vacuum_step_hafnia_less_silica_eV": -2.145, "slab_gap_eV": 3.771, "highest_filled_state_shares": {"O": 0.91, "Si": 0.01, "Hf": 0.0, "Gd": 0.01, "Tm": 0.06}, "lowest_empty_state_shares": {"O": 0.16, "Si": 0.0, "Hf": 0.79, "Gd": 0.05, "Tm": 0.0}, "threshold_shift_V": 0.916, "largest_force_left_eV_per_angstrom": 0.09, "dopants": {"Gd": {"effective_coordination_number": 5.15, "oxygen_bond_angstrom": 2.28, "share_of_its_oxygens_on_Si": 0.33, "share_of_its_oxygens_on_Hf": 0.62}, "Tm": {"effective_coordination_number": 4.99, "oxygen_bond_angstrom": 2.183, "share_of_its_oxygens_on_Si": 0.5, "share_of_its_oxygens_on_Hf": 0.6}}, "Si_O_Si_bridges": 41, "oxygens_on_one_Si": 14, "O_O_bonds": 0}, "structure_from_the_learned_potentials": {"cell_angstrom": [10.5, 10.5, 29.0], "elements": "O Si O O Si Si O O O O O Si O Si O Si O O Si O O O O Si Si O Si O Si O Si O O O Si Si O O Si O O O Si O Si O Si Si Si O O O Si Si O O O Si O O O O O O O Si O O O O O O O O O Hf Hf O O O O O O O O Hf O O O O O O O Hf O O O O O O Hf Hf O O O O Hf O Hf Hf O O O Hf Hf O O O O Hf O O O Hf O Hf O O O Hf Hf Hf O Hf O Hf O Hf Hf Hf Hf O O Hf Gd Tm Gd O O Tm O O O O O O O O Gd Tm Tm Gd O O", "tags": "10000011001001100010110110111100101010111001000100110000111000100000101021221112222212211222121221111221111112211112122111212222222222111122111111111111111111111111", "positions_angstrom": [[8.322, 9.463, 9.583], [5.124, 1.172, 6.171], [5.323, 3.706, 8.509], [8.865, 1.651, 5.874], [7.66, 2.62, 6.392], [10.136, 1.412, 6.844], [5.1, 1.576, 12.667], [1.65, 5.583, 11.568], [8.237, 4.099, 6.14], [4.528, 6.225, 8.515], [2.843, 3.312, 12.28], [8.641, 9.618, 8.0], [7.549, 8.554, 5.149], [5.906, 2.687, 16.611], [5.99, 1.884, 10.238], [0.167, 6.698, 8.535], [8.772, 8.165, 7.298], [3.753, 8.69, 8.976], [2.738, 9.88, 9.324], [9.89, 0.076, 7.722], [8.954, 3.108, 10.386], [5.885, 3.797, 15.408], [0.75, 8.021, 7.738], [0.317, 6.542, 11.57], [1.502, 7.77, 13.865], [2.434, 0.303, 8.034], [7.178, 8.829, 10.597], [7.797, 7.956, 11.759], [2.209, 4.158, 11.006], [3.401, 4.402, 9.955], [5.025, 7.752, 8.559], [9.002, 6.321, 5.33], [6.927, 10.364, 18.327], [10.246, 2.674, 7.872], [1.156, 0.182, 10.899], [6.013, 2.256, 8.706], [1.14, 0.33, 12.465], [3.163, 4.462, 7.111], [10.283, 2.61, 9.586], [9.704, 3.004, 12.979], [6.228, 9.999, 11.26], [3.552, 1.296, 5.79], [1.809, 5.321, 6.809], [0.642, 7.847, 12.492], [9.44, 5.14, 6.358], [1.423, 5.681, 8.362], [2.34, 0.419, 6.425], [8.456, 2.956, 11.984], [8.935, 7.883, 5.69], [7.305, 10.165, 7.276], [2.872, 0.512, 10.575], [7.262, 4.054, 12.37], [4.047, 4.688, 8.503], [1.264, 8.144, 6.189], [5.156, 1.198, 7.808], [0.493, 4.634, 6.089], [6.18, 7.94, 9.653], [6.255, 1.07, 11.623], [0.112, 1.102, 10.091], [9.471, 5.82, 7.836], [0.996, 1.225, 6.019], [10.416, 8.448, 5.286], [9.686, 5.723, 12.356], [2.024, 6.709, 5.943], [6.22, 2.295, 5.68], [6.49, 9.203, 6.228], [7.465, 2.416, 7.997], [5.609, 8.139, 7.083], [10.349, 6.951, 10.078], [2.268, 9.375, 5.902], [1.036, 3.458, 10.15], [5.518, 10.246, 5.493], [4.433, 5.047, 23.801], [1.61, 2.369, 18.216], [6.917, 10.296, 22.034], [8.392, 3.296, 23.42], [6.774, 6.791, 19.675], [5.857, 8.644, 20.192], [8.439, 7.913, 19.729], [1.667, 3.293, 22.035], [4.435, 8.545, 23.798], [6.914, 3.297, 22.038], [9.64, 3.305, 21.833], [4.435, 1.546, 23.798], [0.69, 8.52, 20.145], [5.802, 5.047, 22.328], [4.392, 10.298, 21.841], [4.553, 9.501, 17.592], [6.461, 7.111, 15.212], [1.667, 6.793, 22.037], [1.993, 1.541, 23.848], [9.687, 1.548, 23.787], [9.768, 2.75, 17.314], [0.554, 5.043, 22.32], [1.337, 3.72, 15.516], [7.247, 8.547, 23.849], [1.992, 5.041, 23.85], [0.525, 1.459, 20.263], [3.052, 8.098, 13.489], [5.795, 1.76, 20.104], [1.188, 1.892, 16.291], [0.557, 8.542, 22.317], [4.389, 6.798, 21.842], [0.443, 4.892, 19.998], [8.298, 5.24, 19.409], [8.525, 2.061, 19.42], [3.125, 9.442, 15.974], [3.146, 4.702, 17.803], [5.061, 10.372, 19.332], [0.557, 1.542, 22.317], [7.248, 1.545, 23.848], [1.735, 9.925, 17.438], [3.202, 0.6, 19.513], [8.597, 0.986, 17.124], [10.382, 3.052, 19.217], [1.993, 8.544, 23.848], [2.644, 0.889, 15.137], [6.916, 6.796, 22.038], [1.67, 10.294, 22.032], [4.58, 7.107, 14.332], [10.436, 7.066, 17.677], [3.849, 5.219, 14.731], [9.686, 5.048, 23.794], [7.116, 3.462, 19.73], [9.687, 8.545, 23.789], [8.393, 6.794, 23.421], [4.387, 3.301, 21.843], [9.64, 6.797, 21.833], [7.245, 5.046, 23.851], [3.138, 3.292, 23.427], [8.394, 10.294, 23.418], [5.804, 1.545, 22.326], [9.643, 10.297, 21.833], [3.14, 10.292, 23.424], [8.217, 9.444, 16.281], [2.502, 5.448, 16.12], [6.972, 1.57, 16.173], [10.102, 6.735, 19.534], [3.139, 6.792, 23.427], [5.805, 8.546, 22.326], [1.343, 10.317, 19.374], [5.821, 5.019, 20.202], [6.5, 7.087, 17.757], [6.347, 8.826, 16.586], [7.647, 6.268, 13.014], [7.128, 5.408, 16.363], [5.125, 3.925, 13.219], [6.62, 3.658, 17.802], [3.286, 7.362, 16.132], [10.305, 8.94, 16.63], [10.165, 0.683, 15.893], [1.185, 6.322, 14.586], [9.85, 10.302, 18.448], [4.6, 2.107, 17.344], [7.724, 1.494, 12.128], [1.35, 9.311, 10.013], [4.981, 9.178, 15.095], [5.437, 6.06, 12.867], [3.592, 3.002, 19.02], [10.324, 4.593, 14.131], [2.95, 1.24, 12.948], [8.331, 10.073, 19.994], [1.216, 8.876, 15.031], [8.606, 5.39, 14.969]]}, "structure_after_r2SCAN": {"cell_angstrom": [10.5, 10.5, 29.0], "elements": "O Si O O Si Si O O O O O Si O Si O Si O O Si O O O O Si Si O Si O Si O Si O O O Si Si O O Si O O O Si O Si O Si Si Si O O O Si Si O O O Si O O O O O O O Si O O O O O O O O O Hf Hf O O O O O O O O Hf O O O O O O O Hf O O O O O O Hf Hf O O O O Hf O Hf Hf O O O Hf Hf O O O O Hf O O O Hf O Hf O O O Hf Hf Hf O Hf O Hf O Hf Hf Hf Hf O O Hf Gd Tm Gd O O Tm O O O O O O O O Gd Tm Tm Gd O O", "tags": "10000011001001100010110110111100101010111001000100110000111000100000101021221112222212211222121221111221111112211112122111212222222222111122111111111111111111111111", "positions_angstrom": [[8.333, 9.486, 9.58], [5.124, 1.172, 6.171], [5.323, 3.706, 8.509], [8.865, 1.651, 5.874], [7.66, 2.62, 6.392], [10.136, 1.412, 6.844], [5.103, 1.527, 12.602], [1.656, 5.599, 11.478], [8.237, 4.099, 6.14], [4.528, 6.225, 8.515], [2.791, 3.274, 12.204], [8.641, 9.618, 8.0], [7.549, 8.554, 5.149], [5.926, 2.515, 16.315], [6.026, 1.875, 10.235], [0.167, 6.698, 8.535], [8.772, 8.165, 7.298], [3.753, 8.69, 8.976], [2.718, 9.86, 9.308], [9.89, 0.076, 7.722], [8.944, 3.072, 10.371], [5.784, 3.645, 15.151], [0.75, 8.021, 7.738], [0.289, 6.506, 11.504], [1.571, 7.736, 13.647], [2.434, 0.303, 8.034], [7.195, 8.82, 10.564], [7.856, 7.975, 11.72], [2.18, 4.151, 10.95], [3.416, 4.375, 9.953], [5.025, 7.752, 8.559], [9.002, 6.321, 5.33], [6.962, 10.3, 17.931], [10.246, 2.674, 7.872], [1.094, 0.125, 10.873], [6.013, 2.256, 8.706], [1.099, 0.26, 12.438], [3.163, 4.462, 7.111], [10.267, 2.593, 9.563], [9.72, 2.938, 12.962], [6.214, 9.962, 11.22], [3.552, 1.296, 5.79], [1.809, 5.321, 6.809], [0.564, 7.836, 12.392], [9.44, 5.14, 6.358], [1.423, 5.681, 8.362], [2.34, 0.419, 6.425], [8.471, 2.887, 11.962], [8.935, 7.883, 5.69], [7.305, 10.165, 7.276], [2.837, 0.479, 10.564], [7.283, 3.984, 12.307], [4.047, 4.688, 8.503], [1.264, 8.144, 6.189], [5.156, 1.198, 7.808], [0.493, 4.634, 6.089], [6.202, 7.923, 9.632], [6.282, 1.022, 11.597], [0.1, 1.087, 10.068], [9.471, 5.82, 7.836], [0.996, 1.225, 6.019], [10.416, 8.448, 5.286], [9.712, 5.623, 12.284], [2.024, 6.709, 5.943], [6.22, 2.295, 5.68], [6.49, 9.203, 6.228], [7.465, 2.416, 7.997], [5.609, 8.139, 7.083], [10.281, 6.947, 10.049], [2.268, 9.375, 5.902], [1.014, 3.46, 10.1], [5.518, 10.246, 5.493], [4.492, 4.942, 23.418], [1.701, 2.377, 17.936], [6.977, 10.191, 21.651], [8.452, 3.192, 23.038], [6.857, 6.697, 19.328], [5.989, 8.572, 19.831], [8.536, 7.771, 19.3], [1.727, 3.188, 21.652], [4.494, 8.44, 23.415], [6.974, 3.193, 21.655], [9.699, 3.2, 21.45], [4.495, 1.441, 23.416], [0.75, 8.399, 19.805], [5.862, 4.942, 21.945], [4.452, 10.194, 21.458], [4.628, 9.36, 17.298], [6.476, 7.066, 14.916], [1.727, 6.688, 21.654], [2.052, 1.436, 23.466], [9.747, 1.444, 23.404], [9.864, 2.678, 16.98], [0.613, 4.939, 21.937], [1.471, 3.713, 15.329], [7.306, 8.443, 23.466], [2.051, 4.936, 23.467], [0.571, 1.369, 19.907], [3.075, 7.997, 13.109], [5.886, 1.655, 19.769], [1.257, 1.869, 16.035], [0.616, 8.438, 21.935], [4.448, 6.694, 21.46], [0.519, 4.805, 19.672], [8.352, 5.122, 19.012], [8.596, 1.97, 19.032], [3.216, 9.432, 15.754], [3.398, 4.666, 17.476], [5.11, 10.316, 18.964], [0.617, 1.438, 21.934], [7.307, 1.441, 23.465], [1.805, 9.822, 17.187], [3.248, 0.471, 19.198], [8.686, 0.903, 16.774], [10.455, 2.976, 18.881], [2.052, 8.44, 23.466], [2.718, 0.863, 14.976], [6.976, 6.691, 21.656], [1.729, 10.189, 21.649], [4.612, 7.122, 14.0], [10.65, 6.954, 17.344], [3.917, 5.249, 14.439], [9.745, 4.944, 23.411], [7.21, 3.358, 19.388], [9.747, 8.44, 23.406], [8.453, 6.69, 23.039], [4.447, 3.197, 21.46], [9.7, 6.692, 21.45], [7.305, 4.941, 23.468], [3.197, 3.187, 23.044], [8.453, 10.19, 23.036], [5.864, 1.441, 21.944], [9.703, 10.192, 21.45], [3.199, 10.188, 23.042], [8.291, 9.344, 15.974], [2.627, 5.448, 15.866], [7.07, 1.495, 15.83], [10.205, 6.637, 19.164], [3.199, 6.688, 23.044], [5.865, 8.442, 21.944], [1.39, 10.215, 19.079], [5.905, 4.917, 19.85], [6.512, 7.042, 17.45], [6.406, 8.766, 16.246], [7.656, 6.228, 12.887], [6.985, 5.306, 16.127], [5.08, 3.908, 12.948], [6.597, 3.507, 17.514], [3.379, 7.355, 15.825], [10.391, 8.871, 16.308], [10.277, 0.598, 15.616], [1.245, 6.308, 14.414], [9.918, 10.208, 18.113], [4.687, 1.849, 17.115], [7.754, 1.416, 12.112], [1.324, 9.275, 9.975], [5.026, 9.172, 14.779], [5.461, 6.068, 12.561], [3.711, 2.972, 18.764], [10.34, 4.557, 14.08], [2.959, 1.179, 12.785], [8.337, 9.938, 19.611], [1.378, 8.874, 14.788], [8.586, 5.315, 14.898]]}, "notes_on_the_results": {"known_limit": "Where our DFT code holds a lanthanide's 4f shell in the core, it uses pslibrary's PAW files with an added f projector. That projector was set by agreement with VASP, so a repeat in VASP isn't wholly independent. "}, "run_times": ["melt and quench of 2 cells with the learned potential PET-MAD, 64 runs (164 atoms): 3,252 to 5,712 s each on 4 vCPUs (AMD EPYC, Intel Xeon).", "r²SCAN relaxation in VASP, 128 runs (164 atoms): 1,380 to 11,804 s each on 16 vCPUs (AMD EPYC, Intel Xeon).", "HSE06 single point in VASP, 4 runs (164 atoms): 1,364 to 2,276 s each on 16 vCPUs (AMD EPYC)."]}